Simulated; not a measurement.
{"material": "amorphous In₀.₈Y₀.₂O₁.₅ on GaN", "family": "amorphous insulators on GaN and silicon carbide", "design": {"channel": "GaN", "host": "In", "guest": "Y", "share": 0.2, "nitrogen": 0}, "what": "one periodic stack of amorphous In₀.₈Y₀.₂O₁.₅ and GaN(0001), with two interfaces", "formula": "Ga120In40Y10H18N120O84", "method": "Quenched from the melt with the learned potential PET-MAD, and partly relaxed in r²SCAN with the channel's inner planes held. The barriers use this stack's line-up, HSE06 edges for the channel, and dielectric-dependent PBE0 edges for the vibrating glass. The channel is two mirrored halves, whose backs are capped with hydrogen and face each other across a gap.", "check_against_measurements": {"summary": "Barriers for holes were compared with 18 photoemission values from three groups, mostly of simple oxides on GaN. A change of insulator within one group's values was 0.63 eV off, against 1.03 eV for predicting no change, but among the metal oxides alone it was hardly better than predicting no change. Barriers for electrons failed the same check (1.6 eV off, no better than no change), and oxynitrides, the interface's own dipole and the other properties are unchecked.", "properties": {"barrier for holes": {"bar": "missed, with an error in a change of 0.63 eV, where 0.5 was allowed and predicting no change gives 1.03", "least_change_taken_as_resolved": "0.65 eV"}}, "failed": {"barrier for electrons": "an error in a change of 1.63 eV, against a bar of 0.50 and 1.60 for predicting no change"}}, "known_limit": "Against 12 measured cases on GaN and SiC, ten of this method's conduction edges were within about 0.8 eV, as often high as low. MgO's was about 3 eV too low, and that of an oxide of Al and Ti 1.5 eV too high. So a change in the barrier for electrons between insulators was no better than predicting none.", "caveats": ["By our own rule, a cell is partly crystallised if its cations' strongest Bragg peak is over half a perfect crystal's. Glassy ones have 0.15 to 0.4 of it, and some lie between.", "The hybrid's gaps of these glasses can miss those of real films by about 2 eV either way. Silica's is 9.9 eV against a measured 8.9 (Afanas'ev and Stesmans, 2000), and MgO's barriers on GaN are 2.3 eV for holes and 0.1 for electrons, against a measured 1.2 and 2.8 (Supardan and colleagues, 2019)."], "quench_ps": 13.8, "partly_crystallised": false, "strongest_bragg_peak_of_the_cations": 0.368, "barriers_ev": {"electrons": -1.512, "holes": 1.44}, "r2scan_gap_at_one_k_point_ev": 1.185, "largest_force_left_ev_angstrom": 0.059, "structure_from_learned_potential": {"lattice_angstrom": [[9.567, 5.524, 0.0], [-9.567, 5.524, 0.0], [0.0, 0.0, 47.71]], "sites_fractional": [["Ga", 0.0037, 0.4976, 0.588], ["Ga", 0.1683, 0.8307, 0.5891], ["Ga", 0.0025, 0.9964, 0.5883], ["Ga", 0.1697, 0.3306, 0.587], ["Ga", 0.3376, 0.6648, 0.5893], ["Ga", 0.3368, 0.1667, 0.588], ["Ga", 0.5041, 0.5001, 0.587], ["Ga", 0.6721, 0.8313, 0.5878], ["Ga", 0.5002, 0.9996, 0.5898], ["Ga", 0.6696, 0.3312, 0.5898], ["Ga", 0.8375, 0.6637, 0.5894], ["Ga", 0.836, 0.1643, 0.5881], ["N", 0.1706, 0.665, 0.5753], ["N", 0.3341, 0.9975, 0.5752], ["N", 0.169, 0.1632, 0.5744], ["N", 0.3364, 0.499, 0.5741], ["N", 0.5036, 0.8332, 0.5758], ["N", 0.5044, 0.3325, 0.5746], ["N", 0.6728, 0.6666, 0.5744], ["N", 0.8362, 0.9984, 0.5745], ["N", 0.6675, 0.1645, 0.5752], ["N", 0.8361, 0.497, 0.5753], ["N", 0.0029, 0.8302, 0.5747], ["N", 0.0017, 0.3312, 0.5744], ["Ga", 0.1672, 0.6665, 0.5343], ["Ga", 0.3332, 0.9993, 0.5342], ["Ga", 0.1669, 0.1658, 0.5338], ["Ga", 0.3337, 0.5002, 0.5337], ["Ga", 0.5004, 0.8336, 0.5345], ["Ga", 0.5008, 0.333, 0.5339], ["Ga", 0.6679, 0.667, 0.5338], ["Ga", 0.8338, 0.9999, 0.5338], ["Ga", 0.6664, 0.1664, 0.5344], ["Ga", 0.8332, 0.4995, 0.5343], ["Ga", 0.0002, 0.8326, 0.5341], ["Ga", 0.9999, 0.3331, 0.5337], ["N", 0.0, 0.5, 0.5202], ["N", 0.1667, 0.8333, 0.5202], ["N", 0.0, 0.0, 0.5202], ["N", 0.1667, 0.3333, 0.5202], ["N", 0.3333, 0.6667, 0.5202], ["N", 0.3333, 0.1667, 0.5202], ["N", 0.5, 0.5, 0.5202], ["N", 0.6667, 0.8333, 0.5202], ["N", 0.5, 0.0, 0.5202], ["N", 0.6667, 0.3333, 0.5202], ["N", 0.8333, 0.6667, 0.5202], ["N", 0.8333, 0.1667, 0.5202], ["Ga", 0.0, 0.5, 0.4792], ["Ga", 0.1667, 0.8333, 0.4792], ["Ga", 0.0, 0.0, 0.4792], ["Ga", 0.1667, 0.3333, 0.4792], ["Ga", 0.3333, 0.6667, 0.4792], ["Ga", 0.3333, 0.1667, 0.4792], ["Ga", 0.5, 0.5, 0.4792], ["Ga", 0.6667, 0.8333, 0.4792], ["Ga", 0.5, 0.0, 0.4792], ["Ga", 0.6667, 0.3333, 0.4792], ["Ga", 0.8333, 0.6667, 0.4792], ["Ga", 0.8333, 0.1667, 0.4792], ["N", 0.1667, 0.6667, 0.4658], ["N", 0.3333, 1.0, 0.4658], ["N", 0.1667, 0.1667, 0.4658], ["N", 0.3333, 0.5, 0.4658], ["N", 0.5, 0.8333, 0.4658], ["N", 0.5, 0.3333, 0.4658], ["N", 0.6667, 0.6667, 0.4658], ["N", 0.8333, 1.0, 0.4658], ["N", 0.6667, 0.1667, 0.4658], ["N", 0.8333, 0.5, 0.4658], ["N", 0.0, 0.8333, 0.4658], ["N", 1.0, 0.3333, 0.4658], ["Ga", 0.1667, 0.6667, 0.4248], ["Ga", 0.3333, 1.0, 0.4248], ["Ga", 0.1667, 0.1667, 0.4248], ["Ga", 0.3333, 0.5, 0.4248], ["Ga", 0.5, 0.8333, 0.4248], ["Ga", 0.5, 0.3333, 0.4248], ["Ga", 0.6667, 0.6667, 0.4248], ["Ga", 0.8333, 1.0, 0.4248], ["Ga", 0.6667, 0.1667, 0.4248], ["Ga", 0.8333, 0.5, 0.4248], ["Ga", 0.0, 0.8333, 0.4248], ["Ga", 1.0, 0.3333, 0.4248], ["N", 0.0, 0.5, 0.4114], ["N", 0.1667, 0.8333, 0.4114], ["N", 0.0, 0.0, 0.4114], ["N", 0.1667, 0.3333, 0.4114], ["N", 0.3333, 0.6667, 0.4114], ["N", 0.3333, 0.1667, 0.4114], ["N", 0.5, 0.5, 0.4114], ["N", 0.6667, 0.8333, 0.4114], ["N", 0.5, 0.0, 0.4114], ["N", 0.6667, 0.3333, 0.4114], ["N", 0.8333, 0.6667, 0.4114], ["N", 0.8333, 0.1667, 0.4114], ["Ga", 0.0, 0.5, 0.3703], ["Ga", 0.1667, 0.8333, 0.3703], ["Ga", 0.0, 0.0, 0.3703], ["Ga", 0.1667, 0.3333, 0.3703], ["Ga", 0.3333, 0.6667, 0.3703], ["Ga", 0.3333, 0.1667, 0.3703], ["Ga", 0.5, 0.5, 0.3703], ["Ga", 0.6667, 0.8333, 0.3703], ["Ga", 0.5, 0.0, 0.3703], ["Ga", 0.6667, 0.3333, 0.3703], ["Ga", 0.8333, 0.6667, 0.3703], ["Ga", 0.8333, 0.1667, 0.3703], ["N", 0.1667, 0.6667, 0.3569], ["N", 0.3333, 1.0, 0.3569], ["N", 0.1667, 0.1667, 0.3569], ["N", 0.3333, 0.5, 0.3569], ["N", 0.5, 0.8333, 0.3569], ["N", 0.5, 0.3333, 0.3569], ["N", 0.6667, 0.6667, 0.3569], ["N", 0.8333, 1.0, 0.3569], ["N", 0.6667, 0.1667, 0.3569], ["N", 0.8333, 0.5, 0.3569], ["N", 0.0, 0.8333, 0.3569], ["N", 1.0, 0.3333, 0.3569], ["H", 0.3333, 1.0, 0.3355], ["H", 0.1667, 0.1667, 0.3355], ["H", 0.3333, 0.5, 0.3355], ["H", 0.5, 0.8333, 0.3355], ["H", 0.6667, 0.6667, 0.3355], ["H", 0.6667, 0.1667, 0.3355], ["H", 0.8333, 0.5, 0.3355], ["H", 0.0, 0.8333, 0.3355], ["H", 1.0, 0.3333, 0.3355], ["Ga", 0.002, 0.5012, 0.0006], ["Ga", 0.1644, 0.8322, 0.9993], ["Ga", 0.9993, 0.9992, 0.999], ["Ga", 0.1652, 0.3324, 0.0001], ["Ga", 0.3305, 0.6633, 0.9989], ["Ga", 0.3312, 0.1666, 0.9987], ["Ga", 0.4992, 0.5004, 0.0008], ["Ga", 0.6652, 0.8358, 0.002], ["Ga", 0.4988, 0.0003, 0.9996], ["Ga", 0.664, 0.3313, 0.9999], ["Ga", 0.8323, 0.6691, 0.0011], ["Ga", 0.8317, 0.1669, 0.0004], ["N", 0.1666, 0.6675, 0.0137], ["N", 0.3324, 0.0012, 0.0128], ["N", 0.1658, 0.1663, 0.0132], ["N", 0.3312, 0.4986, 0.0136], ["N", 0.4952, 0.8321, 0.0135], ["N", 0.4977, 0.3323, 0.0133], ["N", 0.6652, 0.6675, 0.0141], ["N", 0.8347, 0.0012, 0.0139], ["N", 0.6646, 0.1657, 0.0137], ["N", 0.8325, 0.5001, 0.0131], ["N", 0.9993, 0.8342, 0.0135], ["N", 0.9995, 0.3333, 0.0136], ["Ga", 0.1672, 0.6671, 0.0542], ["Ga", 0.3334, 0.0005, 0.0538], ["Ga", 0.1668, 0.1665, 0.054], ["Ga", 0.3329, 0.4999, 0.0542], ["Ga", 0.4986, 0.833, 0.0542], ["Ga", 0.4995, 0.3327, 0.0541], ["Ga", 0.6664, 0.6666, 0.0547], ["Ga", 0.8343, 0.0003, 0.0544], ["Ga", 0.6663, 0.1663, 0.0543], ["Ga", 0.8333, 0.4999, 0.0541], ["Ga", 0.0006, 0.8339, 0.0542], ["Ga", 0.0, 0.3333, 0.0543], ["N", 0.0, 0.5, 0.0679], ["N", 0.1667, 0.8333, 0.0679], ["N", 0.0, 0.0, 0.0679], ["N", 0.1667, 0.3333, 0.0679], ["N", 0.3333, 0.6667, 0.0679], ["N", 0.3333, 0.1667, 0.0679], ["N", 0.5, 0.5, 0.0679], ["N", 0.6667, 0.8333, 0.0679], ["N", 0.5, 0.0, 0.0679], ["N", 0.6667, 0.3333, 0.0679], ["N", 0.8333, 0.6667, 0.0679], ["N", 0.8333, 0.1667, 0.0679], ["Ga", 0.0, 0.5, 0.1089], ["Ga", 0.1667, 0.8333, 0.1089], ["Ga", 0.0, 0.0, 0.1089], ["Ga", 0.1667, 0.3333, 0.1089], ["Ga", 0.3333, 0.6667, 0.1089], ["Ga", 0.3333, 0.1667, 0.1089], ["Ga", 0.5, 0.5, 0.1089], ["Ga", 0.6667, 0.8333, 0.1089], ["Ga", 0.5, 0.0, 0.1089], ["Ga", 0.6667, 0.3333, 0.1089], ["Ga", 0.8333, 0.6667, 0.1089], ["Ga", 0.8333, 0.1667, 0.1089], ["N", 0.1667, 0.6667, 0.1223], ["N", 0.3333, 1.0, 0.1223], ["N", 0.1667, 0.1667, 0.1223], ["N", 0.3333, 0.5, 0.1223], ["N", 0.5, 0.8333, 0.1223], ["N", 0.5, 0.3333, 0.1223], ["N", 0.6667, 0.6667, 0.1223], ["N", 0.8333, 1.0, 0.1223], ["N", 0.6667, 0.1667, 0.1223], ["N", 0.8333, 0.5, 0.1223], ["N", 0.0, 0.8333, 0.1223], ["N", 1.0, 0.3333, 0.1223], ["Ga", 0.1667, 0.6667, 0.1633], ["Ga", 0.3333, 1.0, 0.1633], ["Ga", 0.1667, 0.1667, 0.1633], ["Ga", 0.3333, 0.5, 0.1633], ["Ga", 0.5, 0.8333, 0.1633], ["Ga", 0.5, 0.3333, 0.1633], ["Ga", 0.6667, 0.6667, 0.1633], ["Ga", 0.8333, 1.0, 0.1633], ["Ga", 0.6667, 0.1667, 0.1633], ["Ga", 0.8333, 0.5, 0.1633], ["Ga", 0.0, 0.8333, 0.1633], ["Ga", 1.0, 0.3333, 0.1633], ["N", 0.0, 0.5, 0.1767], ["N", 0.1667, 0.8333, 0.1767], ["N", 0.0, 0.0, 0.1767], ["N", 0.1667, 0.3333, 0.1767], ["N", 0.3333, 0.6667, 0.1767], ["N", 0.3333, 0.1667, 0.1767], ["N", 0.5, 0.5, 0.1767], ["N", 0.6667, 0.8333, 0.1767], ["N", 0.5, 0.0, 0.1767], ["N", 0.6667, 0.3333, 0.1767], ["N", 0.8333, 0.6667, 0.1767], ["N", 0.8333, 0.1667, 0.1767], ["Ga", 0.0, 0.5, 0.2177], ["Ga", 0.1667, 0.8333, 0.2177], ["Ga", 0.0, 0.0, 0.2177], ["Ga", 0.1667, 0.3333, 0.2177], ["Ga", 0.3333, 0.6667, 0.2177], ["Ga", 0.3333, 0.1667, 0.2177], ["Ga", 0.5, 0.5, 0.2177], ["Ga", 0.6667, 0.8333, 0.2177], ["Ga", 0.5, 0.0, 0.2177], ["Ga", 0.6667, 0.3333, 0.2177], ["Ga", 0.8333, 0.6667, 0.2177], ["Ga", 0.8333, 0.1667, 0.2177], ["N", 0.1667, 0.6667, 0.2312], ["N", 0.3333, 1.0, 0.2312], ["N", 0.1667, 0.1667, 0.2312], ["N", 0.3333, 0.5, 0.2312], ["N", 0.5, 0.8333, 0.2312], ["N", 0.5, 0.3333, 0.2312], ["N", 0.6667, 0.6667, 0.2312], ["N", 0.8333, 1.0, 0.2312], ["N", 0.6667, 0.1667, 0.2312], ["N", 0.8333, 0.5, 0.2312], ["N", 0.0, 0.8333, 0.2312], ["N", 1.0, 0.3333, 0.2312], ["H", 0.3333, 1.0, 0.2525], ["H", 0.1667, 0.1667, 0.2525], ["H", 0.3333, 0.5, 0.2525], ["H", 0.5, 0.8333, 0.2525], ["H", 0.6667, 0.6667, 0.2525], ["H", 0.6667, 0.1667, 0.2525], ["H", 0.8333, 0.5, 0.2525], ["H", 0.0, 0.8333, 0.2525], ["H", 1.0, 0.3333, 0.2525], ["In", 0.6385, 0.7841, 0.7109], ["In", 0.2938, 0.4228, 0.7158], ["In", 0.5222, 0.2176, 0.8254], ["O", 0.6606, 0.9758, 0.7247], ["O", 0.5354, 0.2643, 0.6917], ["O", 0.5298, 0.816, 0.6762], ["O", 0.6759, 0.376, 0.8536], ["O", 0.2855, 0.447, 0.9086], ["O", 0.0198, 0.3247, 0.6764], ["O", 0.5023, 0.0037, 0.9603], ["O", 0.8275, 0.1616, 0.9622], ["O", 0.7352, 0.1489, 0.6784], ["O", 0.8858, 0.2825, 0.7342], ["In", 0.9843, 0.1618, 0.9379], ["In", 0.8831, 0.1248, 0.7087], ["In", 0.3861, 0.9865, 0.7612], ["In", 0.0907, 0.7262, 0.8785], ["O", 0.1161, 0.2073, 0.7181], ["O", 0.9935, 0.7958, 0.6814], ["O", 0.0084, 0.8253, 0.902], ["In", 0.8833, 0.1026, 0.8241], ["O", 0.6327, 0.666, 0.9008], ["In", 0.6025, 0.5378, 0.7709], ["Y", 0.8327, 0.338, 0.8811], ["In", 0.6204, 0.486, 0.8827], ["O", 0.4996, 0.5092, 0.9622], ["O", 0.3434, 0.2371, 0.8319], ["O", 0.6375, 0.3701, 0.795], ["In", 0.0432, 0.2666, 0.7612], ["O", 0.808, 0.4993, 0.903], ["O", 0.0019, 0.8287, 0.7386], ["O", 0.3293, 0.1717, 0.9594], ["O", 0.2051, 0.6574, 0.9024], ["O", 0.2984, 0.0853, 0.7397], ["In", 0.1269, 0.9973, 0.7122], ["In", 0.5114, 0.6488, 0.6509], ["In", 0.783, 0.355, 0.7639], ["O", 0.1673, 0.3213, 0.625], ["O", 0.8224, 0.6678, 0.962], ["O", 0.5258, 0.5081, 0.625], ["O", 0.5253, 0.5505, 0.8505], ["In", 0.8551, 0.8224, 0.6523], ["O", 0.4833, 0.3371, 0.9095], ["O", 0.659, 0.8389, 0.9637], ["O", 0.6631, 0.1478, 0.9033], ["O", 0.4947, 0.9999, 0.6287], ["In", 0.3485, 0.6563, 0.7665], ["O", 0.0014, 0.5016, 0.9617], ["O", 0.6808, 0.8276, 0.6276], ["O", 0.6828, 0.669, 0.6808], ["O", 0.9353, 0.4997, 0.7944], ["In", 0.699, 0.0147, 0.768], ["In", 0.3431, 0.7652, 0.7018], ["O", 0.1767, 0.8245, 0.6281], ["O", 0.8206, 0.0052, 0.9122], ["O", 0.9964, 0.331, 0.9093], ["O", 0.2674, 0.783, 0.7437], ["O", 0.7524, 0.6621, 0.804], ["O", 0.1667, 0.8353, 0.9613], ["O", 0.3777, 0.9577, 0.6901], ["O", 0.207, 0.8715, 0.848], ["O", 0.044, 0.079, 0.8453], ["In", 0.8905, 0.8659, 0.7716], ["O", 0.9507, 0.5579, 0.7386], ["O", 0.0126, 0.4942, 0.6276], ["O", 0.051, 0.8691, 0.7957], ["O", 0.7639, 0.9151, 0.7988], ["O", 0.1363, 0.3352, 0.8005], ["Y", 0.5076, 0.1768, 0.9298], ["In", 0.0155, 0.4643, 0.7091], ["In", 0.3453, 0.3485, 0.9381], ["Y", 0.3734, 0.8637, 0.8238], ["O", 0.489, 0.8813, 0.7808], ["O", 0.5827, 0.1575, 0.7481], ["In", 0.4764, 0.2781, 0.7321], ["Y", 0.5073, 0.3446, 0.6519], ["Y", 0.9249, 0.9465, 0.8833], ["O", 0.3506, 0.4576, 0.6739], ["O", 0.8576, 0.6671, 0.6276], ["O", 0.7577, 0.9321, 0.8541], ["In", 0.1232, 0.2965, 0.8782], ["O", 0.3189, 0.996, 0.9139], ["O", 0.4793, 0.7804, 0.8481], ["O", 0.8779, 0.988, 0.6793], ["O", 0.3119, 0.6509, 0.9607], ["O", 0.9463, 0.276, 0.8504], ["O", 0.4282, 0.6603, 0.7253], ["In", 0.1798, 0.0224, 0.8247], ["O", 0.1113, 0.1385, 0.9059], ["O", 0.2353, 0.4721, 0.8518], ["In", 0.0189, 0.6632, 0.6526], ["Y", 0.0738, 0.7067, 0.77], ["O", 0.8328, 0.1589, 0.6267], ["In", 0.3421, 0.418, 0.8215], ["In", 0.8371, 0.3261, 0.651], ["O", 0.3551, 0.1751, 0.6265], ["In", 0.8338, 0.503, 0.9448], ["O", 0.4091, 0.4054, 0.7487], ["In", 0.3161, 0.9982, 0.6505], ["In", 0.6624, 0.683, 0.9426], ["In", 0.6302, 0.7437, 0.8258], ["In", 0.6142, 0.9782, 0.8741], ["O", 0.2205, 0.6627, 0.7999], ["O", 0.1703, 0.4729, 0.7426], ["O", 0.3468, 0.651, 0.6277], ["O", 0.1623, 0.3308, 0.9606], ["O", 0.0088, 0.0079, 0.9604], ["In", 0.5753, 0.1038, 0.7047], ["O", 0.0002, 0.9908, 0.6265], ["O", 0.3611, 0.0385, 0.8018], ["Y", 0.4177, 0.6363, 0.8836], ["O", 0.5095, 0.8461, 0.9083], ["Y", 0.0815, 0.159, 0.6564], ["Y", 0.3268, 0.8242, 0.9347], ["In", 0.075, 0.4694, 0.8227], ["In", 0.1859, 0.4851, 0.6496], ["In", 0.8048, 0.5238, 0.8228], ["O", 0.2193, 0.0919, 0.6751], ["O", 0.68, 0.449, 0.7409], ["O", 0.563, 0.0657, 0.841], ["In", 0.6678, 0.9984, 0.9381], ["O", 0.7191, 0.7218, 0.7448], ["O", 0.8299, 0.2002, 0.7898], ["In", 0.6596, 0.9884, 0.6477], ["O", 0.6624, 0.3302, 0.9615], ["O", 0.6743, 0.3332, 0.6288], ["O", 0.875, 0.4916, 0.6804], ["O", 0.9071, 0.0492, 0.7525], ["O", 0.4657, 0.5932, 0.7943], ["Y", 0.8367, 0.6354, 0.7125], ["In", 0.1511, 0.4948, 0.935], ["O", 0.9735, 0.5501, 0.852], ["O", 0.1683, 0.6205, 0.6808], ["In", 0.144, 0.9763, 0.9344]]}, "structure_after_r2scan": {"lattice_angstrom": [[9.567, 5.524, 0.0], [-9.567, 5.524, 0.0], [0.0, 0.0, 47.71]], "sites_fractional": [["Ga", 0.0038, 0.4994, 0.5876], ["Ga", 0.1691, 0.8322, 0.5884], ["Ga", 0.0032, 0.9988, 0.5882], ["Ga", 0.1703, 0.332, 0.5871], ["Ga", 0.3377, 0.666, 0.5888], ["Ga", 0.3378, 0.1677, 0.5868], ["Ga", 0.5043, 0.5015, 0.5869], ["Ga", 0.6718, 0.8329, 0.5874], ["Ga", 0.5022, 0.0009, 0.5896], ["Ga", 0.6691, 0.3327, 0.5894], ["Ga", 0.8377, 0.6659, 0.5889], ["Ga", 0.8367, 0.1668, 0.5879], ["N", 0.1708, 0.6662, 0.5751], ["N", 0.3358, 0.9983, 0.5749], ["N", 0.1695, 0.1651, 0.5743], ["N", 0.3366, 0.5001, 0.5742], ["N", 0.5038, 0.8342, 0.5756], ["N", 0.5053, 0.335, 0.5743], ["N", 0.6728, 0.668, 0.5745], ["N", 0.8366, 0.0003, 0.5746], ["N", 0.6682, 0.1665, 0.5752], ["N", 0.8362, 0.4988, 0.5753], ["N", 0.0035, 0.8324, 0.5746], ["N", 0.0028, 0.3333, 0.5744], ["Ga", 0.1674, 0.6667, 0.534], ["Ga", 0.3337, 0.9994, 0.534], ["Ga", 0.1668, 0.1663, 0.5336], ["Ga", 0.3337, 0.5002, 0.5336], ["Ga", 0.5004, 0.8337, 0.5342], ["Ga", 0.5012, 0.3337, 0.5337], ["Ga", 0.668, 0.6671, 0.5337], ["Ga", 0.8339, 0.0002, 0.5338], ["Ga", 0.6665, 0.1667, 0.5342], ["Ga", 0.8333, 0.4998, 0.5342], ["Ga", 0.0004, 0.8332, 0.534], ["Ga", 0.0001, 0.3333, 0.5336], ["N", 0.0, 0.5, 0.5202], ["N", 0.1667, 0.8333, 0.5202], ["N", 0.0, 0.0, 0.5202], ["N", 0.1667, 0.3333, 0.5202], ["N", 0.3333, 0.6667, 0.5202], ["N", 0.3333, 0.1667, 0.5202], ["N", 0.5, 0.5, 0.5202], ["N", 0.6667, 0.8333, 0.5202], ["N", 0.5, 0.0, 0.5202], ["N", 0.6667, 0.3333, 0.5202], ["N", 0.8333, 0.6667, 0.5202], ["N", 0.8333, 0.1667, 0.5202], ["Ga", 0.0, 0.5, 0.4792], ["Ga", 0.1667, 0.8333, 0.4792], ["Ga", 0.0, 0.0, 0.4792], ["Ga", 0.1667, 0.3333, 0.4792], ["Ga", 0.3333, 0.6667, 0.4792], ["Ga", 0.3333, 0.1667, 0.4792], ["Ga", 0.5, 0.5, 0.4792], ["Ga", 0.6667, 0.8333, 0.4792], ["Ga", 0.5, 0.0, 0.4792], ["Ga", 0.6667, 0.3333, 0.4792], ["Ga", 0.8333, 0.6667, 0.4792], ["Ga", 0.8333, 0.1667, 0.4792], ["N", 0.1667, 0.6667, 0.4658], ["N", 0.3333, 1.0, 0.4658], ["N", 0.1667, 0.1667, 0.4658], ["N", 0.3333, 0.5, 0.4658], ["N", 0.5, 0.8333, 0.4658], ["N", 0.5, 0.3333, 0.4658], ["N", 0.6667, 0.6667, 0.4658], ["N", 0.8333, 1.0, 0.4658], ["N", 0.6667, 0.1667, 0.4658], ["N", 0.8333, 0.5, 0.4658], ["N", 0.0, 0.8333, 0.4658], ["N", 1.0, 0.3333, 0.4658], ["Ga", 0.1667, 0.6667, 0.4248], ["Ga", 0.3333, 1.0, 0.4248], ["Ga", 0.1667, 0.1667, 0.4248], ["Ga", 0.3333, 0.5, 0.4248], ["Ga", 0.5, 0.8333, 0.4248], ["Ga", 0.5, 0.3333, 0.4248], ["Ga", 0.6667, 0.6667, 0.4248], ["Ga", 0.8333, 1.0, 0.4248], ["Ga", 0.6667, 0.1667, 0.4248], ["Ga", 0.8333, 0.5, 0.4248], ["Ga", 0.0, 0.8333, 0.4248], ["Ga", 1.0, 0.3333, 0.4248], ["N", 0.0, 0.5, 0.4114], ["N", 0.1667, 0.8333, 0.4114], ["N", 0.0, 0.0, 0.4114], ["N", 0.1667, 0.3333, 0.4114], ["N", 0.3333, 0.6667, 0.4114], ["N", 0.3333, 0.1667, 0.4114], ["N", 0.5, 0.5, 0.4114], ["N", 0.6667, 0.8333, 0.4114], ["N", 0.5, 0.0, 0.4114], ["N", 0.6667, 0.3333, 0.4114], ["N", 0.8333, 0.6667, 0.4114], ["N", 0.8333, 0.1667, 0.4114], ["Ga", 0.0, 0.5, 0.3703], ["Ga", 0.1667, 0.8333, 0.3703], ["Ga", 0.0, 0.0, 0.3703], ["Ga", 0.1667, 0.3333, 0.3703], ["Ga", 0.3333, 0.6667, 0.3703], ["Ga", 0.3333, 0.1667, 0.3703], ["Ga", 0.5, 0.5, 0.3703], ["Ga", 0.6667, 0.8333, 0.3703], ["Ga", 0.5, 0.0, 0.3703], ["Ga", 0.6667, 0.3333, 0.3703], ["Ga", 0.8333, 0.6667, 0.3703], ["Ga", 0.8333, 0.1667, 0.3703], ["N", 0.1667, 0.6667, 0.3569], ["N", 0.3333, 1.0, 0.3569], ["N", 0.1667, 0.1667, 0.3569], ["N", 0.3333, 0.5, 0.3569], ["N", 0.5, 0.8333, 0.3569], ["N", 0.5, 0.3333, 0.3569], ["N", 0.6667, 0.6667, 0.3569], ["N", 0.8333, 1.0, 0.3569], ["N", 0.6667, 0.1667, 0.3569], ["N", 0.8333, 0.5, 0.3569], ["N", 0.0, 0.8333, 0.3569], ["N", 1.0, 0.3333, 0.3569], ["H", 0.3333, 1.0, 0.3355], ["H", 0.1667, 0.1667, 0.3355], ["H", 0.3333, 0.5, 0.3355], ["H", 0.5, 0.8333, 0.3355], ["H", 0.6667, 0.6667, 0.3355], ["H", 0.6667, 0.1667, 0.3355], ["H", 0.8333, 0.5, 0.3355], ["H", 0.0, 0.8333, 0.3355], ["H", 1.0, 0.3333, 0.3355], ["Ga", 0.9994, 0.5016, 0.0007], ["Ga", 0.1618, 0.8325, 0.9995], ["Ga", 0.9969, 0.0001, 0.999], ["Ga", 0.1628, 0.3328, 0.0002], ["Ga", 0.3283, 0.6638, 0.999], ["Ga", 0.3287, 0.1669, 0.9987], ["Ga", 0.4964, 0.4999, 0.0006], ["Ga", 0.663, 0.8362, 0.0018], ["Ga", 0.4964, 0.0011, 0.9998], ["Ga", 0.6609, 0.3306, 0.0], ["Ga", 0.8299, 0.6696, 0.0011], ["Ga", 0.8292, 0.1671, 0.0006], ["N", 0.1645, 0.6678, 0.0136], ["N", 0.3301, 0.0016, 0.0127], ["N", 0.1637, 0.1669, 0.013], ["N", 0.3292, 0.499, 0.0134], ["N", 0.4934, 0.8329, 0.0133], ["N", 0.4953, 0.3322, 0.0132], ["N", 0.6624, 0.6676, 0.0138], ["N", 0.8325, 0.0014, 0.0137], ["N", 0.6626, 0.1659, 0.0137], ["N", 0.8299, 0.5002, 0.0129], ["N", 0.997, 0.8348, 0.0134], ["N", 0.9974, 0.3337, 0.0134], ["Ga", 0.1669, 0.6672, 0.0543], ["Ga", 0.3331, 0.0006, 0.0539], ["Ga", 0.1666, 0.1667, 0.054], ["Ga", 0.3327, 0.5001, 0.0543], ["Ga", 0.4984, 0.8332, 0.0542], ["Ga", 0.499, 0.3327, 0.0542], ["Ga", 0.6661, 0.6666, 0.0547], ["Ga", 0.834, 0.0005, 0.0544], ["Ga", 0.666, 0.1663, 0.0544], ["Ga", 0.8329, 0.4999, 0.0542], ["Ga", 0.0001, 0.8341, 0.0543], ["Ga", 0.9999, 0.3334, 0.0544], ["N", 0.0, 0.5, 0.0679], ["N", 0.1667, 0.8333, 0.0679], ["N", 0.0, 0.0, 0.0679], ["N", 0.1667, 0.3333, 0.0679], ["N", 0.3333, 0.6667, 0.0679], ["N", 0.3333, 0.1667, 0.0679], ["N", 0.5, 0.5, 0.0679], ["N", 0.6667, 0.8333, 0.0679], ["N", 0.5, 0.0, 0.0679], ["N", 0.6667, 0.3333, 0.0679], ["N", 0.8333, 0.6667, 0.0679], ["N", 0.8333, 0.1667, 0.0679], ["Ga", 0.0, 0.5, 0.1089], ["Ga", 0.1667, 0.8333, 0.1089], ["Ga", 0.0, 0.0, 0.1089], ["Ga", 0.1667, 0.3333, 0.1089], ["Ga", 0.3333, 0.6667, 0.1089], ["Ga", 0.3333, 0.1667, 0.1089], ["Ga", 0.5, 0.5, 0.1089], ["Ga", 0.6667, 0.8333, 0.1089], ["Ga", 0.5, 0.0, 0.1089], ["Ga", 0.6667, 0.3333, 0.1089], ["Ga", 0.8333, 0.6667, 0.1089], ["Ga", 0.8333, 0.1667, 0.1089], ["N", 0.1667, 0.6667, 0.1223], ["N", 0.3333, 1.0, 0.1223], ["N", 0.1667, 0.1667, 0.1223], ["N", 0.3333, 0.5, 0.1223], ["N", 0.5, 0.8333, 0.1223], ["N", 0.5, 0.3333, 0.1223], ["N", 0.6667, 0.6667, 0.1223], ["N", 0.8333, 1.0, 0.1223], ["N", 0.6667, 0.1667, 0.1223], ["N", 0.8333, 0.5, 0.1223], ["N", 0.0, 0.8333, 0.1223], ["N", 1.0, 0.3333, 0.1223], ["Ga", 0.1667, 0.6667, 0.1633], ["Ga", 0.3333, 1.0, 0.1633], ["Ga", 0.1667, 0.1667, 0.1633], ["Ga", 0.3333, 0.5, 0.1633], ["Ga", 0.5, 0.8333, 0.1633], ["Ga", 0.5, 0.3333, 0.1633], ["Ga", 0.6667, 0.6667, 0.1633], ["Ga", 0.8333, 1.0, 0.1633], ["Ga", 0.6667, 0.1667, 0.1633], ["Ga", 0.8333, 0.5, 0.1633], ["Ga", 0.0, 0.8333, 0.1633], ["Ga", 1.0, 0.3333, 0.1633], ["N", 0.0, 0.5, 0.1767], ["N", 0.1667, 0.8333, 0.1767], ["N", 0.0, 0.0, 0.1767], ["N", 0.1667, 0.3333, 0.1767], ["N", 0.3333, 0.6667, 0.1767], ["N", 0.3333, 0.1667, 0.1767], ["N", 0.5, 0.5, 0.1767], ["N", 0.6667, 0.8333, 0.1767], ["N", 0.5, 0.0, 0.1767], ["N", 0.6667, 0.3333, 0.1767], ["N", 0.8333, 0.6667, 0.1767], ["N", 0.8333, 0.1667, 0.1767], ["Ga", 0.0, 0.5, 0.2177], ["Ga", 0.1667, 0.8333, 0.2177], ["Ga", 0.0, 0.0, 0.2177], ["Ga", 0.1667, 0.3333, 0.2177], ["Ga", 0.3333, 0.6667, 0.2177], ["Ga", 0.3333, 0.1667, 0.2177], ["Ga", 0.5, 0.5, 0.2177], ["Ga", 0.6667, 0.8333, 0.2177], ["Ga", 0.5, 0.0, 0.2177], ["Ga", 0.6667, 0.3333, 0.2177], ["Ga", 0.8333, 0.6667, 0.2177], ["Ga", 0.8333, 0.1667, 0.2177], ["N", 0.1667, 0.6667, 0.2312], ["N", 0.3333, 1.0, 0.2312], ["N", 0.1667, 0.1667, 0.2312], ["N", 0.3333, 0.5, 0.2312], ["N", 0.5, 0.8333, 0.2312], ["N", 0.5, 0.3333, 0.2312], ["N", 0.6667, 0.6667, 0.2312], ["N", 0.8333, 1.0, 0.2312], ["N", 0.6667, 0.1667, 0.2312], ["N", 0.8333, 0.5, 0.2312], ["N", 0.0, 0.8333, 0.2312], ["N", 1.0, 0.3333, 0.2312], ["H", 0.3333, 1.0, 0.2525], ["H", 0.1667, 0.1667, 0.2525], ["H", 0.3333, 0.5, 0.2525], ["H", 0.5, 0.8333, 0.2525], ["H", 0.6667, 0.6667, 0.2525], ["H", 0.6667, 0.1667, 0.2525], ["H", 0.8333, 0.5, 0.2525], ["H", 0.0, 0.8333, 0.2525], ["H", 1.0, 0.3333, 0.2525], ["In", 0.6335, 0.7908, 0.7105], ["In", 0.2806, 0.4174, 0.7152], ["In", 0.5191, 0.227, 0.8247], ["O", 0.6628, 0.9857, 0.7245], ["O", 0.539, 0.2757, 0.6921], ["O", 0.5258, 0.8198, 0.6761], ["O", 0.6714, 0.3838, 0.8529], ["O", 0.2811, 0.4529, 0.9084], ["O", 0.0159, 0.3346, 0.6765], ["O", 0.4973, 0.0058, 0.9602], ["O", 0.8213, 0.1616, 0.9622], ["O", 0.7351, 0.1601, 0.6785], ["O", 0.8771, 0.2911, 0.7337], ["In", 0.979, 0.1655, 0.938], ["In", 0.8867, 0.136, 0.7078], ["In", 0.3829, 0.9957, 0.7608], ["In", 0.0943, 0.7404, 0.8787], ["O", 0.111, 0.1968, 0.7091], ["O", 0.9936, 0.8074, 0.6809], ["O", 0.003, 0.8317, 0.9016], ["In", 0.8763, 0.1107, 0.8247], ["O", 0.6222, 0.6652, 0.9009], ["In", 0.5977, 0.5512, 0.7703], ["Y", 0.8259, 0.344, 0.8813], ["In", 0.6088, 0.4861, 0.8824], ["O", 0.4946, 0.5057, 0.9618], ["O", 0.3411, 0.2488, 0.8311], ["O", 0.6331, 0.3806, 0.7944], ["In", 0.0241, 0.2857, 0.7645], ["O", 0.7912, 0.4964, 0.9036], ["O", 0.0005, 0.8389, 0.7378], ["O", 0.323, 0.1716, 0.9591], ["O", 0.2015, 0.6634, 0.9023], ["O", 0.2969, 0.0943, 0.7389], ["In", 0.1331, 0.0005, 0.7097], ["In", 0.5091, 0.6524, 0.6507], ["In", 0.7777, 0.3701, 0.763], ["O", 0.1675, 0.3252, 0.6253], ["O", 0.8171, 0.667, 0.962], ["O", 0.5206, 0.5085, 0.6252], ["O", 0.5212, 0.5597, 0.8501], ["In", 0.8517, 0.8279, 0.6514], ["O", 0.4678, 0.3313, 0.9078], ["O", 0.6555, 0.8392, 0.9633], ["O", 0.6569, 0.1536, 0.9025], ["O", 0.5002, 0.0006, 0.6287], ["In", 0.3436, 0.6653, 0.7661], ["O", 0.9968, 0.5026, 0.9617], ["O", 0.6782, 0.8289, 0.6272], ["O", 0.6815, 0.6759, 0.6811], ["O", 0.9318, 0.5098, 0.7942], ["In", 0.6956, 0.0274, 0.7674], ["In", 0.3411, 0.7715, 0.7014], ["O", 0.1768, 0.827, 0.6274], ["O", 0.8154, 0.0131, 0.9113], ["O", 0.9901, 0.337, 0.9092], ["O", 0.262, 0.7906, 0.7436], ["O", 0.7487, 0.6727, 0.8041], ["O", 0.1608, 0.8356, 0.9614], ["O", 0.3781, 0.9654, 0.6905], ["O", 0.2056, 0.8843, 0.8476], ["O", 0.0419, 0.0928, 0.8452], ["In", 0.8932, 0.8854, 0.7701], ["O", 0.9458, 0.5663, 0.7388], ["O", 0.0111, 0.4995, 0.6274], ["O", 0.0491, 0.8858, 0.7949], ["O", 0.762, 0.9284, 0.7978], ["O", 0.1371, 0.356, 0.8012], ["Y", 0.5016, 0.1792, 0.9295], ["In", 0.0098, 0.4733, 0.7085], ["In", 0.3368, 0.3479, 0.9375], ["Y", 0.3716, 0.8743, 0.8233], ["O", 0.486, 0.8919, 0.7803], ["O", 0.5816, 0.1674, 0.7483], ["In", 0.4746, 0.2879, 0.7318], ["Y", 0.5013, 0.3432, 0.6514], ["Y", 0.9239, 0.9561, 0.883], ["O", 0.3459, 0.4647, 0.6741], ["O", 0.8563, 0.6722, 0.6274], ["O", 0.7541, 0.9382, 0.8538], ["In", 0.1179, 0.3054, 0.8782], ["O", 0.3122, 0.9956, 0.9135], ["O", 0.4751, 0.7894, 0.8479], ["O", 0.8562, 0.9921, 0.6765], ["O", 0.3093, 0.6533, 0.9606], ["O", 0.9416, 0.2874, 0.8501], ["O", 0.423, 0.6665, 0.7255], ["In", 0.1777, 0.0349, 0.8244], ["O", 0.1075, 0.1463, 0.9057], ["O", 0.232, 0.4839, 0.8522], ["In", 0.0179, 0.6707, 0.6521], ["Y", 0.0693, 0.7187, 0.7698], ["O", 0.834, 0.1668, 0.6265], ["In", 0.3397, 0.4308, 0.8219], ["In", 0.8349, 0.3333, 0.6506], ["O", 0.3593, 0.1758, 0.625], ["In", 0.8273, 0.5011, 0.9451], ["O", 0.4021, 0.4116, 0.7482], ["In", 0.3233, 0.0, 0.649], ["In", 0.6565, 0.6809, 0.9426], ["In", 0.6273, 0.7544, 0.8252], ["In", 0.6098, 0.9851, 0.8739], ["O", 0.217, 0.6751, 0.7995], ["O", 0.1615, 0.472, 0.7416], ["O", 0.3448, 0.6529, 0.6273], ["O", 0.1573, 0.3328, 0.9604], ["O", 0.0031, 0.0099, 0.9602], ["In", 0.5759, 0.1132, 0.7047], ["O", 0.0002, 0.9963, 0.6265], ["O", 0.358, 0.0486, 0.8013], ["Y", 0.4142, 0.644, 0.8838], ["O", 0.5045, 0.8517, 0.908], ["Y", 0.0851, 0.164, 0.6567], ["Y", 0.3222, 0.8268, 0.9353], ["In", 0.0735, 0.4858, 0.8239], ["In", 0.1829, 0.49, 0.6493], ["In", 0.8001, 0.5334, 0.8226], ["O", 0.2286, 0.0954, 0.6725], ["O", 0.6752, 0.4633, 0.7404], ["O", 0.565, 0.0762, 0.8399], ["In", 0.6618, 0.9987, 0.9382], ["O", 0.7184, 0.7366, 0.7448], ["O", 0.8271, 0.212, 0.79], ["In", 0.6699, 0.9951, 0.6486], ["O", 0.6553, 0.3281, 0.9614], ["O", 0.6711, 0.3364, 0.6285], ["O", 0.8721, 0.5024, 0.6801], ["O", 0.9168, 0.0732, 0.7522], ["O", 0.4621, 0.6047, 0.794], ["Y", 0.8345, 0.6465, 0.7116], ["In", 0.1469, 0.4984, 0.9351], ["O", 0.9694, 0.5641, 0.8523], ["O", 0.1653, 0.6289, 0.6805], ["In", 0.1394, 0.9782, 0.9349]]}, "definitions": "The barrier for holes is the channel's valence edge less the insulator's, and that for electrons is the insulator's conduction edge less the channel's. By our own rule, the glass's valence edge passes over one filled level for every 20 anions, which in oxides usually puts it 0.2 to 0.7 eV under the highest, and with nitrogen can put it further. Its conduction edge passes over up to as many empty levels that are spread over fewer than ten atoms.", "run_times": ["r²SCAN and HSE06 on the channel's crystal (4 atoms): 11 s on 16 vCPUs (Intel Xeon).", "melt, quench and vibrations of the glass with PET-MAD, 6 runs (115 atoms): 1,136 to 2,572 s each on 4 vCPUs (AMD EPYC, Intel Xeon).", "r²SCAN relaxation of the glass in the DFT code, 6 runs (115 atoms): 101 to 477 s each on 16 vCPUs (AMD EPYC, Intel Xeon).", "levels of the glass in the DFT code, once with HSE06 and twice with dielectric-dependent PBE0, 6 runs (115 atoms): 324 to 679 s each on 16 vCPUs (AMD EPYC, Intel Xeon).", "melt and quench of the insulator on the channel with PET-MAD, 10 runs (302 atoms): 774 to 1,730 s each on 16 vCPUs (AMD EPYC, Intel Xeon).", "r²SCAN relaxation of the stack in the DFT code, 10 runs (392 atoms): 399 to 1,588 s each on 16 vCPUs (AMD EPYC, Intel Xeon)."]}